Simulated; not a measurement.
{"material": "amorphous SiO₂/largely crystalline HfO₂ with an oxide layer of 75% Cs and 25% Ga", "family": "dipole layers between amorphous silica and largely crystalline hafnia", "design": {"dopant": "Ga", "codopant": "Cs", "share": 75}, "added_cations_1e14_per_cm2": {"Cs": 5.44, "Ga": 1.81}, "method": "Learned potentials made this structure. NEP89 quenched the two films, and PET-MAD relaxed them, and then, with every mass set to 25 u, melted the middle of the stack at 5000 K, held it at 3200 K for 4.5 ps, cooled it to 1400 K in 9 ps and then to 100 K, and relaxed it. r²SCAN at 500 eV (PAW, Γ point, dipole correction) then relaxed it for up to 12 steps, towards 0.12 eV/Å. Atoms tagged 0 stayed where the potentials put them, and those tagged 2 moved as one body. The undoped stacks' and crystalline oxides' values were calculated beforehand in the DFT code, with the same PAW files. A threshold shift is the vacuum step of a blank, which is the same stack with a layer of HfO₂, less this stack's.", "check_against_measurements": "This method missed its check: for six elements, differences between mean shifts were 0.32 V off, where 0.25 was allowed and predicting no change gives 0.44. That supports a large change's direction, and not its size. The other quantities are unchecked. No measured shift was compared for Cs. No measured shift was compared for Ga.", "limits": "There is no silicon channel, gate metal or fixed charge, and the layer was put at the interface by hand. The potentials have no explicit long-range electrostatics. PET-MAD's energies favour large dipoles more than r²SCAN's do, so it probably exaggerates differences between layers. The slab's free faces can set its gap. The melt's height is fixed by an assumed volume for each oxide, which the added thickness mostly repeats.", "note": "This is one small glass. Its step scatters from glass to glass by 0.6 to 1.2 V, depending on the layer, so only the mean of many is a prediction. A state's shares are as the DFT code divides it among the atoms, and another division would give other shares.", "zero_of_the_shifts": "The blank only adds HfO₂ to HfO₂, which should shift nothing, yet its vacuum step lies 0.26 ± 0.05 V from that of the stack with no layer, for an unknown cause. So the zero of these shifts is unsure by about that much, and those from the blank were mostly more negative than the measured ones.", "threshold_shift_of_all_cells_V": {"mean": -1.679, "standard_error": 0.126, "cells": 123, "mean_from_the_stack_with_no_layer": -1.419}, "r2SCAN": {"vacuum_step_hafnia_less_silica_eV": 1.179, "slab_gap_eV": 3.245, "highest_filled_state_shares": {"Si": 0.0, "O": 0.95, "Hf": 0.05, "Ga": 0.0, "Cs": 0.0}, "lowest_empty_state_shares": {"Si": 0.23, "O": 0.74, "Hf": 0.0, "Ga": 0.01, "Cs": 0.03}, "threshold_shift_V": -3.484, "largest_force_left_eV_per_angstrom": 0.114, "dopants": {"Cs": {"effective_coordination_number": 7.08, "oxygen_bond_angstrom": 3.086, "share_of_its_oxygens_on_Si": 0.61, "share_of_its_oxygens_on_Hf": 0.42}, "Ga": {"effective_coordination_number": 3.87, "oxygen_bond_angstrom": 1.862, "share_of_its_oxygens_on_Si": 0.57, "share_of_its_oxygens_on_Hf": 0.43}}, "Si_O_Si_bridges": 45, "oxygens_on_one_Si": 6, "O_O_bonds": 0}, "structure_from_the_learned_potentials": {"cell_angstrom": [10.5, 10.5, 30.0], "elements": "Si O Si Si Si O O Si O O Si O O O O O Si O Si O O O O Si O Si Si O O O O Si O O O Si Si Si O O O Si Si Si Si O Si O O O O O O Si O O Si O O O O O O O O O Si O O Si O O Hf Hf O O O O Hf O Hf O O O O O O O Hf O O O O Hf Hf O O O Hf Hf O O Hf Hf O O O Hf O O O O O O O Hf Hf O Hf O O O O O O O O Hf O Hf O Hf Hf O O Hf O Hf O Hf O Hf Hf O O O Ga Cs Ga Cs O Cs Cs O O Cs Cs O", "tags": "00010100000110000111010101100011010000111011011010101100001101001110101121222121112211121121222212212221221122112221221111221112121121122122111111111111111111", "positions_angstrom": [[4.517, 4.554, 6.206], [3.075, 4.313, 6.9], [4.161, 9.939, 6.223], [7.446, 8.545, 12.451], [8.043, 7.101, 6.289], [4.246, 0.635, 10.263], [4.951, 3.144, 5.55], [3.866, 0.668, 8.704], [1.1, 3.578, 8.566], [8.564, 9.489, 8.655], [5.426, 1.963, 6.567], [9.233, 0.828, 10.58], [0.505, 1.861, 12.219], [9.339, 2.092, 8.294], [1.422, 2.11, 6.459], [8.844, 5.83, 5.692], [1.598, 0.598, 7.04], [4.203, 9.98, 14.672], [3.94, 1.128, 11.789], [7.6, 9.378, 11.07], [9.036, 8.365, 6.351], [5.175, 4.964, 11.774], [6.899, 2.22, 7.132], [2.629, 6.593, 12.607], [2.257, 0.732, 8.518], [5.304, 6.508, 11.27], [8.924, 9.799, 10.219], [7.51, 6.721, 7.786], [4.508, 1.939, 7.921], [8.569, 0.456, 6.398], [1.195, 7.393, 12.467], [10.476, 8.513, 12.285], [5.689, 4.797, 7.313], [3.848, 4.988, 16.516], [2.621, 10.382, 6.004], [6.006, 6.187, 8.085], [9.541, 4.578, 6.408], [8.461, 1.982, 6.913], [8.397, 2.463, 12.586], [5.686, 6.295, 9.688], [10.2, 8.88, 10.723], [9.264, 9.726, 7.187], [3.9, 4.156, 12.405], [3.224, 4.905, 15.028], [1.624, 3.633, 7.013], [2.64, 0.454, 12.43], [1.209, 0.76, 13.16], [5.227, 0.574, 5.752], [6.489, 7.261, 12.091], [0.638, 4.596, 6.149], [3.87, 7.231, 11.705], [5.017, 7.252, 7.364], [0.412, 9.816, 13.139], [5.582, 0.078, 14.068], [9.304, 4.631, 8.041], [4.519, 5.859, 5.215], [5.155, 7.275, 5.738], [0.322, 10.137, 7.232], [6.738, 9.435, 13.629], [5.275, 0.844, 12.644], [6.736, 7.377, 5.354], [3.07, 6.408, 14.194], [4.384, 8.617, 5.317], [4.37, 9.854, 7.863], [8.985, 8.042, 12.838], [9.739, 3.405, 10.499], [9.526, 2.12, 11.578], [8.979, 3.137, 5.891], [4.039, 9.882, 17.484], [10.008, 3.449, 8.926], [4.218, 4.081, 13.988], [3.766, 2.74, 11.676], [3.678, 2.841, 23.265], [2.025, 6.406, 20.4], [8.921, 1.43, 22.779], [3.68, 1.468, 24.739], [1.931, 3.959, 22.962], [2.27, 10.304, 19.892], [0.179, 2.844, 23.26], [1.88, 5.332, 18.576], [6.992, 9.193, 19.492], [5.039, 2.805, 18.871], [5.427, 1.43, 22.779], [3.676, 6.728, 24.71], [3.236, 2.196, 16.602], [0.399, 7.852, 21.068], [7.02, 7.994, 21.163], [1.933, 9.215, 22.951], [5.502, 6.478, 20.646], [1.788, 4.223, 14.91], [7.179, 4.289, 24.783], [0.194, 2.706, 21.225], [3.675, 4.286, 24.785], [0.182, 8.098, 23.231], [5.427, 5.437, 24.349], [8.927, 3.956, 22.968], [10.366, 0.446, 20.163], [3.684, 9.524, 24.769], [8.932, 0.174, 24.357], [9.006, 6.467, 20.558], [5.426, 3.956, 22.973], [0.181, 4.289, 24.778], [7.181, 8.095, 23.235], [0.14, 4.209, 18.645], [0.178, 6.728, 24.703], [5.424, 6.684, 22.757], [3.947, 5.266, 20.002], [8.993, 7.655, 17.389], [5.436, 9.213, 22.954], [1.931, 6.688, 22.753], [7.415, 8.87, 17.575], [10.436, 9.039, 17.564], [7.176, 1.47, 24.74], [0.183, 9.526, 24.769], [0.181, 1.47, 24.73], [8.889, 1.83, 20.57], [3.683, 8.096, 23.232], [7.176, 6.729, 24.711], [5.501, 1.718, 20.486], [8.938, 8.287, 19.582], [2.062, 7.888, 19.002], [0.224, 3.251, 16.876], [8.923, 6.685, 22.753], [7.185, 9.525, 24.774], [1.889, 2.844, 19.068], [3.675, 7.743, 21.078], [5.416, 7.757, 19.065], [1.93, 5.437, 24.341], [9.387, 5.916, 18.439], [7.176, 2.842, 23.266], [0.214, 5.341, 20.573], [0.447, 9.172, 19.506], [8.928, 5.436, 24.344], [3.655, 2.335, 21.148], [7.502, 0.611, 19.71], [5.434, 0.174, 24.358], [1.934, 1.432, 22.777], [3.445, 3.958, 18.378], [8.931, 9.214, 22.952], [1.934, 0.174, 24.355], [7.109, 2.701, 21.197], [1.782, 1.6, 20.644], [3.768, 9.064, 19.264], [7.236, 5.562, 20.293], [5.977, 1.028, 15.34], [5.176, 10.252, 20.121], [4.272, 0.692, 16.242], [9.552, 4.946, 13.85], [1.586, 2.628, 15.844], [6.599, 2.849, 10.24], [1.255, 1.201, 14.696], [5.632, 7.485, 15.841], [7.111, 4.146, 17.264], [2.552, 5.044, 12.088], [9.066, 3.058, 19.084], [8.848, 0.818, 16.227], [1.905, 8.58, 15.734], [8.598, 6.879, 15.725]]}, "structure_after_r2SCAN": {"cell_angstrom": [10.5, 10.5, 30.0], "elements": "Si O Si Si Si O O Si O O Si O O O O O Si O Si O O O O Si O Si Si O O O O Si O O O Si Si Si O O O Si Si Si Si O Si O O O O O O Si O O Si O O O O O O O O O Si O O Si O O Hf Hf O O O O Hf O Hf O O O O O O O Hf O O O O Hf Hf O O O Hf Hf O O Hf Hf O O O Hf O O O O O O O Hf Hf O Hf O O O O O O O O Hf O Hf O Hf Hf O O Hf O Hf O Hf O Hf Hf O O O Ga Cs Ga Cs O Cs Cs O O Cs Cs O", "tags": "00010100000110000111010101100011010000111011011010101100001101001110101121222121112211121121222212212221221122112221221111221112121121122122111111111111111111", "positions_angstrom": [[4.517, 4.554, 6.206], [3.075, 4.313, 6.9], [4.161, 9.939, 6.223], [7.544, 8.382, 12.448], [8.043, 7.101, 6.289], [4.322, 0.502, 10.218], [4.951, 3.144, 5.55], [3.866, 0.668, 8.704], [1.1, 3.578, 8.566], [8.564, 9.489, 8.655], [5.426, 1.963, 6.567], [9.396, 0.687, 10.514], [0.595, 1.737, 12.162], [9.339, 2.092, 8.294], [1.422, 2.11, 6.459], [8.844, 5.83, 5.692], [1.598, 0.598, 7.04], [4.253, 9.718, 14.519], [4.048, 0.968, 11.76], [7.687, 9.274, 11.092], [9.036, 8.365, 6.351], [5.286, 4.821, 11.675], [6.899, 2.22, 7.132], [2.652, 6.362, 12.508], [2.257, 0.732, 8.518], [5.367, 6.392, 11.266], [8.987, 9.673, 10.21], [7.51, 6.721, 7.786], [4.508, 1.939, 7.921], [8.569, 0.456, 6.398], [1.229, 7.149, 12.282], [10.535, 8.277, 12.121], [5.689, 4.797, 7.313], [3.734, 4.628, 16.391], [2.621, 10.382, 6.004], [6.006, 6.187, 8.085], [9.541, 4.578, 6.408], [8.461, 1.982, 6.913], [8.441, 2.235, 12.505], [5.699, 6.278, 9.667], [10.217, 8.643, 10.563], [9.264, 9.726, 7.187], [4.011, 3.999, 12.293], [3.188, 4.584, 14.889], [1.624, 3.633, 7.013], [2.723, 0.315, 12.344], [1.265, 0.55, 13.031], [5.227, 0.574, 5.752], [6.57, 7.122, 12.059], [0.638, 4.596, 6.149], [3.93, 7.073, 11.72], [5.017, 7.252, 7.364], [0.496, 9.614, 12.875], [5.644, -0.143, 14.024], [9.304, 4.631, 8.041], [4.519, 5.859, 5.215], [5.155, 7.275, 5.738], [0.322, 10.137, 7.232], [6.854, 9.263, 13.624], [5.379, 0.642, 12.591], [6.736, 7.377, 5.354], [2.956, 6.109, 14.101], [4.384, 8.617, 5.317], [4.37, 9.854, 7.863], [9.078, 7.838, 12.749], [9.774, 3.321, 10.497], [9.618, 1.973, 11.53], [8.979, 3.137, 5.891], [3.928, 9.51, 17.282], [10.008, 3.449, 8.926], [4.319, 3.924, 13.871], [3.917, 2.575, 11.582], [3.53, 2.308, 22.95], [1.862, 5.921, 20.131], [8.773, 0.898, 22.465], [3.532, 0.936, 24.425], [1.782, 3.426, 22.648], [2.106, 9.785, 19.625], [0.031, 2.312, 22.946], [1.742, 4.817, 18.367], [6.832, 8.698, 19.209], [4.928, 2.252, 18.566], [5.278, 0.898, 22.464], [3.527, 6.196, 24.396], [3.173, 1.879, 16.418], [0.244, 7.357, 20.761], [6.912, 7.45, 20.848], [1.785, 8.683, 22.636], [5.356, 5.965, 20.348], [1.838, 3.792, 14.606], [7.03, 3.757, 24.469], [0.039, 2.218, 20.888], [3.526, 3.754, 24.471], [0.033, 7.566, 22.917], [5.278, 4.904, 24.034], [8.778, 3.423, 22.654], [10.208, -0.032, 19.788], [3.536, 8.992, 24.455], [8.783, -0.358, 24.042], [8.811, 5.998, 20.262], [5.278, 3.424, 22.659], [0.032, 3.757, 24.463], [7.033, 7.563, 22.921], [-0.023, 3.746, 18.429], [0.029, 6.196, 24.388], [5.276, 6.151, 22.442], [3.818, 4.746, 19.774], [8.831, 7.205, 17.099], [5.287, 8.681, 22.639], [1.782, 6.156, 22.438], [7.267, 8.437, 17.294], [10.298, 8.549, 17.256], [7.027, 0.938, 24.426], [0.034, 8.994, 24.455], [0.032, 0.937, 24.416], [8.737, 1.34, 20.256], [3.534, 7.564, 22.918], [7.027, 6.197, 24.397], [5.367, 1.192, 20.205], [8.789, 7.81, 19.272], [1.92, 7.391, 18.701], [0.107, 2.966, 16.554], [8.774, 6.153, 22.439], [7.037, 8.993, 24.46], [1.715, 2.317, 18.743], [3.525, 7.244, 20.774], [5.266, 7.262, 18.766], [1.782, 4.904, 24.027], [9.238, 5.445, 18.128], [7.027, 2.31, 22.952], [0.021, 4.866, 20.296], [0.302, 8.672, 19.212], [8.78, 4.904, 24.029], [3.5, 1.843, 20.813], [7.333, 0.116, 19.412], [5.285, -0.358, 24.043], [1.786, 0.9, 22.463], [3.317, 3.444, 18.179], [8.782, 8.681, 22.637], [1.785, -0.358, 24.041], [6.968, 2.204, 20.882], [1.63, 1.095, 20.338], [3.62, 8.564, 19.018], [7.074, 5.048, 19.952], [5.961, 0.805, 15.311], [5.031, 9.721, 19.89], [4.251, 0.385, 16.157], [9.62, 4.66, 13.8], [1.523, 2.305, 15.668], [6.695, 2.64, 10.273], [1.238, 0.838, 14.59], [5.506, 7.13, 15.596], [6.925, 3.715, 16.95], [2.664, 4.848, 11.896], [8.919, 2.518, 18.718], [8.803, 0.492, 16.313], [1.837, 8.369, 15.512], [8.406, 6.504, 15.41]]}, "run_times": ["melt and quench of 2 cells with the learned potential PET-MAD, 64 runs (158 atoms): 3,193 to 6,081 s each on 4 vCPUs (AMD EPYC).", "r²SCAN relaxation, 125 runs (158 atoms): 126 to 1,366 s each on 16 vCPUs (AMD EPYC, Intel Xeon).", "HSE06 single point, 4 runs (158 atoms): 643 to 978 s each on 16 vCPUs (AMD EPYC, Intel Xeon)."]}